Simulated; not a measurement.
{"material": "amorphous Si₇₇C₁₅H₈ at 2.190 g/cm³", "family": "covalent amorphous films", "design": {"base": "Si", "second": "C", "second_percent": 15, "third": "H", "third_percent": 8, "fourth": null, "fourth_percent": 0, "packing": 93}, "nominal_atomic_percent": {"C": 15.0, "H": 8.0, "Si": 77.0}, "method": "One cell of this glass, which learned potentials quenched from the melt and DFT then relaxed. One cell's values scatter about the glass's. Springs hindered gas molecules from forming while it was hot, and where there is Si they also hinder any O from bonding to C or H. The density is an input. So fast a quench leaves far more dangling bonds than a real film has, and the composition may really crystallise or unmix. VASP then calculated the cells in r²SCAN+rVV10 at one k-point, without spin. A cell counts as relaxed if no force is over 0.15 eV/Å. A learned potential proposes how the ions follow a strain or a field, and directions in which it slides are pinned. That can leave one cell's modulus a fifth too high. The moduli are Voigt's averages, an upper bound. Neighbours are counted within 0.4 Å of the sum of their covalent radii but not across four-membered rings, and their means are over the atoms other than hydrogen. The mean bond length averages each kind of bond's median, and leaves out bonds to hydrogen. The formation energy is from the elements' crystals and molecules, whose runs had their own cutoff and k-meshes, with no correction. The electrons' responses are plain r²SCAN's. The spectrum is of independent electrons on a finer mesh, with the empty bands raised by HSE06's shift. The index is at 633 nm, from ε∞ in a finite field, with that spectrum's dispersion. A defect's absorption can pull a cell's index below √ε∞.", "check_against_measurements": {"summary": "Against measurements on deposited films, at their measured densities, this method's mean error, and its root-mean-square error in a change, were: Young's modulus 15% high and 31% (9 cases, and 4 with no value); index 31% high and 76% (10 cases, and 7 with no value); dielectric constant κ 4% low and 23% (13 cases, and 1 with no value). Over amorphous materials of all sorts, they were 1% high and 2% for 50 bond lengths, and 1% high and 13% for 53 coordination numbers. The index did no better than predicting no change. No formation energy or thermal conductivity was compared.", "properties": {"Young's modulus": {"bar": "missed, with an error in a change of 31%, against a bar of 22% and 143% for predicting no change", "least_change_taken_as_resolved": "37%"}, "dielectric constant κ": {"bar": "missed, with an error in a change of 23%, against a bar of 15% and 40% for predicting no change", "least_change_taken_as_resolved": "27%"}, "mean bond length": {"bar": "missed, with an error in a change of 2.7% among films, against a bar of 2% and 22% for predicting no change", "least_change_taken_as_resolved": "4%"}, "mean coordination number": {"bar": "missed, with an error in a change of 13% (15% among films), against a bar of 10% and 69% for predicting no change", "least_change_taken_as_resolved": "17%"}}, "failed": {"refractive index": "an error in a change of 76%, against a bar of 3.5% and 18% for predicting no change"}}, "atoms_in_the_cell": {"C": 16, "H": 8, "Si": 81}, "density_g_per_cm3": 2.19, "youngs_modulus_gpa": 116.538, "mean_coordination": 3.928, "mean_bond_length_angstrom": 2.242, "formation_energy_ev_per_atom": 0.265, "pressure_gpa": -4.671, "bulk_modulus_gpa": 63.443, "shear_modulus_gpa": 48.808, "hse06_gap_between_levels_at_gamma_ev": 0.369, "failures": ["It gave no response to a field. Its ε∞ was very uneven or far too large, as a level in the gap can make it, and is left out."], "structure_from_the_learned_potential": {"cubic_cell_side_angstrom": 12.335, "positions_angstrom": {"C": [[6.499, 6.046, 0.94], [7.35, 7.136, 10.298], [4.368, 6.639, 10.946], [5.445, 8.478, 0.697], [1.934, 5.001, 11.228], [3.449, 6.016, 1.543], [7.131, 2.661, 0.68], [2.837, 2.953, 2.124], [5.502, 4.24, 3.035], [6.165, 5.061, 6.148], [2.725, 5.113, 4.479], [4.579, 0.837, 0.493], [2.171, 2.106, 11.459], [8.031, 6.32, 3.687], [4.629, 3.888, 12.233], [5.174, 7.13, 3.777]], "H": [[0.835, 10.245, 0.246], [10.139, 10.363, 1.407], [7.867, 8.328, 1.732], [8.246, 1.909, 10.486], [10.229, 8.96, 2.519], [12.112, 8.435, 1.04], [0.173, 3.663, 2.771], [1.528, 8.116, 2.522]], "Si": [[1.093, 0.696, 10.735], [0.127, 0.683, 1.696], [7.329, 11.632, 2.197], [12.325, 5.772, 6.967], [0.043, 10.951, 6.682], [3.517, 4.642, 2.749], [3.431, 1.891, 3.594], [1.371, 11.643, 0.223], [6.404, 2.029, 7.642], [8.037, 6.649, 1.792], [5.594, 3.913, 10.563], [0.98, 2.895, 1.773], [6.956, 2.185, 11.172], [10.378, 1.039, 0.603], [0.942, 3.522, 11.796], [4.933, 10.853, 4.704], [4.401, 10.15, 6.86], [0.665, 11.933, 3.742], [6.345, 10.086, 8.363], [0.036, 9.779, 4.619], [5.194, 0.7, 11.007], [10.554, 8.413, 3.862], [0.982, 5.937, 4.73], [0.441, 3.878, 8.292], [8.873, 7.343, 7.108], [6.097, 8.788, 4.057], [11.509, 6.254, 3.198], [9.515, 5.17, 4.055], [2.982, 3.397, 5.444], [6.144, 1.24, 1.498], [8.344, 7.936, 4.771], [1.277, 2.178, 6.879], [5.311, 3.324, 6.031], [3.516, 5.413, 12.171], [11.061, 1.167, 10.679], [2.466, 4.335, 9.508], [7.94, 0.711, 6.257], [5.429, 6.337, 7.406], [4.934, 6.978, 1.846], [4.446, 5.552, 9.365], [3.382, 2.051, 9.932], [4.386, 9.699, 12.099], [3.574, 11.632, 1.023], [8.369, 11.323, 7.731], [7.625, 5.211, 10.035], [2.085, 0.652, 8.557], [6.036, 7.11, 11.732], [7.432, 4.203, 7.545], [1.053, 6.666, 11.181], [3.731, 7.858, 6.856], [6.029, 4.221, 1.16], [6.968, 7.722, 8.508], [8.926, 8.113, 10.766], [8.356, 10.487, 11.185], [11.98, 6.965, 0.86], [10.045, 5.424, 6.381], [6.59, 9.372, 1.874], [12.107, 0.776, 5.65], [3.502, 6.933, 4.688], [8.96, 2.895, 1.093], [5.816, 2.421, 3.72], [8.864, 2.984, 3.551], [5.976, 10.794, 10.617], [9.209, 11.386, 0.865], [2.242, 10.783, 7.745], [0.189, 7.28, 8.877], [3.098, 11.862, 3.418], [9.638, 11.847, 9.693], [10.543, 10.417, 8.097], [1.633, 8.147, 4.01], [10.335, 8.229, 8.784], [2.208, 8.539, 8.63], [3.076, 8.056, 10.839], [11.351, 3.47, 10.301], [9.868, 1.854, 5.444], [6.289, 5.613, 4.197], [6.687, 0.096, 4.375], [9.792, 6.671, 0.143], [9.643, 3.337, 7.326], [9.502, 4.537, 11.5], [3.538, 2.405, 0.426]]}}, "structure_relaxed_by_dft": {"cubic_cell_side_angstrom": 12.335, "positions_angstrom": {"C": [[6.5, 6.03, 0.979], [7.365, 7.159, 10.314], [4.386, 6.621, 10.944], [5.458, 8.45, 0.707], [1.939, 4.994, 11.231], [3.435, 6.023, 1.554], [7.135, 2.632, 0.738], [2.813, 2.962, 2.103], [5.509, 4.206, 3.062], [6.169, 5.012, 6.168], [2.721, 5.096, 4.477], [4.564, 0.808, 0.488], [2.136, 2.081, 11.459], [8.024, 6.329, 3.71], [4.645, 3.878, 12.253], [5.183, 7.119, 3.808]], "H": [[0.804, 10.239, 0.267], [10.23, 10.382, 1.293], [7.952, 8.374, 1.688], [8.285, 1.854, 10.579], [10.158, 8.97, 2.47], [12.124, 8.481, 1.068], [0.148, 3.636, 2.801], [1.532, 8.155, 2.498]], "Si": [[1.046, 0.67, 10.707], [0.116, 0.686, 1.682], [7.381, 11.574, 2.142], [0.055, 5.839, 6.955], [0.03, 10.907, 6.676], [3.49, 4.638, 2.749], [3.323, 1.882, 3.59], [1.336, 11.637, 0.196], [6.289, 1.956, 7.706], [8.034, 6.632, 1.819], [5.692, 3.974, 10.62], [0.95, 2.897, 1.773], [6.965, 2.179, 11.183], [10.385, 1.066, 0.575], [0.938, 3.52, 11.802], [4.935, 10.882, 4.645], [4.391, 10.158, 6.811], [0.636, 11.908, 3.722], [6.326, 10.083, 8.334], [0.023, 9.764, 4.602], [5.183, 0.711, 10.97], [10.529, 8.441, 3.813], [0.998, 5.954, 4.716], [0.436, 3.909, 8.287], [8.877, 7.369, 7.134], [6.111, 8.791, 4.059], [11.521, 6.284, 3.195], [9.539, 5.217, 4.08], [2.932, 3.381, 5.466], [6.179, 1.115, 1.396], [8.356, 7.96, 4.794], [1.236, 2.174, 6.908], [5.266, 3.284, 6.089], [3.525, 5.399, 12.179], [11.041, 1.188, 10.645], [2.487, 4.302, 9.507], [7.876, 0.79, 6.241], [5.433, 6.308, 7.413], [4.94, 6.961, 1.869], [4.472, 5.497, 9.376], [3.34, 2.018, 9.925], [4.389, 9.678, 12.11], [3.538, 11.606, 1.001], [8.34, 11.321, 7.652], [7.66, 5.226, 10.085], [2.07, 0.624, 8.555], [6.048, 7.086, 11.739], [7.438, 4.082, 7.65], [1.067, 6.672, 11.198], [3.746, 7.846, 6.859], [6.023, 4.195, 1.198], [6.955, 7.72, 8.516], [8.934, 8.145, 10.778], [8.343, 10.523, 11.132], [11.994, 7.007, 0.874], [10.121, 5.521, 6.367], [6.631, 9.322, 1.866], [12.119, 0.74, 5.669], [3.502, 6.934, 4.697], [8.99, 2.923, 1.096], [5.618, 2.43, 3.816], [8.968, 3.019, 3.55], [5.948, 10.795, 10.597], [9.257, 11.394, 0.795], [2.245, 10.776, 7.735], [0.224, 7.303, 8.904], [3.062, 11.849, 3.38], [9.603, 11.893, 9.619], [10.52, 10.41, 8.078], [1.644, 8.15, 3.988], [10.364, 8.227, 8.808], [2.246, 8.549, 8.643], [3.09, 8.051, 10.847], [11.361, 3.496, 10.318], [9.908, 1.844, 5.521], [6.297, 5.591, 4.236], [6.697, 0.188, 4.253], [9.801, 6.712, 0.175], [9.7, 3.463, 7.282], [9.525, 4.572, 11.51], [3.525, 2.392, 0.422]]}}, "run_times": ["melt and quenches on learned NEPs in LAMMPS, and an anneal on PET-MAD-S 1.6, 6 runs (105 to 110 atoms): 3,379 to 4,289 s each on 4 vCPUs (AMD EPYC).", "r²SCAN+rVV10 relaxation in VASP, 6 runs (105 to 110 atoms): 366 to 1,423 s each on 16 vCPUs (AMD EPYC, Intel Xeon).", "r²SCAN response to a field in VASP, with no result, 2 runs: 57 to 76 s each on 16 vCPUs (Intel Xeon).", "r²SCAN+rVV10 elastic constants in VASP, 6 runs (105 to 110 atoms): 937 to 2,187 s each on 16 vCPUs (AMD EPYC, Intel Xeon).", "HSE06 levels in VASP, 4 runs (105 to 110 atoms): 118 to 738 s each on 16 vCPUs (AMD EPYC, Intel Xeon).", "r²SCAN optical spectrum in VASP, 4 runs (105 to 110 atoms): 410 to 1,276 s each on 16 vCPUs (AMD EPYC, Intel Xeon).", "r²SCAN response to a field in VASP, 2 runs (105 to 110 atoms): 998 to 2,718 s each on 16 vCPUs (AMD EPYC, Intel Xeon).", "r²SCAN+rVV10 force constants in VASP (105 atoms): 934 s on 16 vCPUs (AMD EPYC).", "r²SCAN+rVV10 force constants in VASP, with no result: 544 s on 16 vCPUs (AMD EPYC)."]}